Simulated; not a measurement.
{"formula": "Sc2AgIn", "space_group": "P4/mmm", "property": "orbital make-up of the electronic states", "method": {"name": "r²SCAN, with Löwdin's projections of the states", "program": "our DFT code", "known_error": "In our tests on 61 crystals, our DFT code and VASP agreed within 0.05 eV on a centre and 1 point on a share nine times in ten, but another choice of orbitals often changes a share by 10 to 60% of itself, and typically moves a centre by 0.1 eV, or by 0.3 for an early metal's d and 0.7 for a metal's p."}, "notes": ["Our DFT code projects the states on free atoms' orbitals, made orthogonal by Löwdin's method, and our own script averages over energy, so counts and shares are approximate.", "A shell's centre is the mean energy of the middle 80% of its filled states, over all its element's atoms, and its marks are the means around their 10% and 90% points. Its count includes its share of the bonds, so a formally empty shell has one too.", "Energies are from the Fermi level, and states are counted down to −12 eV, or −17 for Sc 3d, In 5s and In 5p. A shell may have gaps between its marks, so its centre is a mean and needn't be a level. Weight in a distant band can pull a mark far out, and the centre too.", "Densities of states are of both spins, and are converged to about 5%, except beside narrow peaks and in dips. Those at the Fermi level are averaged over about 0.1 eV, so beside a steep edge they take in its tail.", "The rest of the states lies in shells that aren't named, such as most elements' outer s, or in no orbital, as between the atoms. Most metals' empty p shells aren't projected on, so their neighbours' counts and shares take in part of that weight.", "The d shell of Sc is wide enough to take in part of the neighbours' states, so its weight in the filled states and at the Fermi level can be too high.", "These states are calculated without spin–orbit coupling, which would split In 5p."], "caution": "The crystal's structure or ground state is in some doubt; see the notes after the results.", "structure": {"cell": {"a": 3.435, "c": 7.187}, "sites": [["Sc", "2g", 0, 0, 0.234], ["Ag", "1c", 0.5, 0.5, 0], ["In", "1d", 0.5, 0.5, 0.5]], "relaxed_in": "r²SCAN", "starting_structure": "a calculated one from the Open Quantum Materials Database"}, "values": {"filled_shells": {"Sc 3d": {"electrons_per_atom": 1.8, "centre_eV": -1.73, "lower_mark_eV": -5.2, "upper_mark_eV": -0.2}, "Ag 4d": {"electrons_per_atom": 9.7, "centre_eV": -5.37, "lower_mark_eV": -5.8, "upper_mark_eV": -4.8}, "In 5s": {"electrons_per_atom": 1.2, "centre_eV": -5.94, "lower_mark_eV": -7.9, "upper_mark_eV": -2.9}, "In 5p": {"electrons_per_atom": 2.6, "centre_eV": -2.47, "lower_mark_eV": -5.9, "upper_mark_eV": -0.7}}, "states_at_the_fermi_level_per_eV_per_atom": 0.7, "mean_states_per_eV_per_atom_in_ranges_from_the_fermi_level": {"−1.5 to 0 eV": 0.59, "−0.3 to 0 eV": 0.6, "0 to 0.3 eV": 0.92, "0 to 1.5 eV": 1.19}, "shares_at_the_fermi_level_percent": {"Sc 3d": 77, "In 5p": 9, "Ag 4d": 3, "In 5s": 1, "the rest": 11}, "states_at_the_fermi_level_per_eV_per_atom_of_its_element": {"Sc 3d": 1.08, "Ag 4d": 0.079, "In 5s": 0.021, "In 5p": 0.26}}, "ground_state": {"method": "r²SCAN", "program": "our DFT code", "energy_above_hull_meV_per_atom": 12, "magnetic_order": "none"}, "notes_on_the_results": {"notes": ["Within 1.5 eV of the Fermi level the density of states, per eV and atom and averaged over about 0.1 eV, is highest (1.79) at +1.15 eV. Within 1.5 eV of the Fermi level it is lowest (0.51) at −0.40 eV.", "The remaining notes are on the crystal's structure and ground state.", "Another structure of this formula, one from the Materials Project in space group Fm-3m, lies 11 meV per atom below the crystal."]}, "run_times": {"this_property": ["Our DFT code, r²SCAN single point with density of states (4 atoms, 500 k-points, 3,249-point k-mesh for the density of states): 16 s on 4 vCPUs (AMD EPYC)."]}}